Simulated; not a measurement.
{"formula": "SrCaSe2", "space_group": "P4/mmm", "property": "Bader charges", "method": {"name": "r²SCAN+rVV10, with Bader's analysis of the density", "program": "our DFT code", "known_error": "In our tests on over 100 crystals, our DFT code's and VASP's mean charges of an element differed by 0.01 e in the median, and by about 0.3 e at most, in perchlorates, where our DFT code's match a calculation with all the electrons."}, "notes": ["A Bader charge is not an oxidation state: in a salt it's usually smaller, and in an alloy it also counts how the atoms share the space.", "Our own script averages the atoms' charges, and gives any maximum of the density on a bond between two like atoms of a non-metal or metalloid to those atoms.", "The remaining notes are on the crystal's structure and ground state.", "The gap in r²SCAN+rVV10 is typically 20 to 30% too narrow, by our tests."], "caution": "The crystal's structure or ground state is in some doubt; see the notes after the results.", "structure": {"cell": {"a": 4.307, "c": 6.087}, "sites": [["Sr", "1a", 0, 0, 0], ["Ca", "1d", 0.5, 0.5, 0.5], ["Se", "1b", 0, 0, 0.5], ["Se", "1c", 0.5, 0.5, 0]], "relaxed_in": "r²SCAN+rVV10", "starting_structure": "a calculated one from the Alexandria database"}, "values": {"mean_charges_e": {"Sr": 1.49, "Ca": 1.52, "Se": -1.5}, "mean_basin_volumes_Å3": {"Sr": 18.5, "Ca": 14.7, "Se": 39.9}}, "ground_state": {"method": "r²SCAN+rVV10", "program": "our DFT code", "energy_above_hull_meV_per_atom": 28, "magnetic_order": "none"}, "notes_on_the_results": {"notes": ["The remaining notes are on the crystal's structure and ground state.", "Another structure of this formula, one from Alexandria in space group R-3m, lies 18 meV per atom below the crystal."]}, "run_times": {"this_property": ["Our DFT code, r²SCAN+rVV10 single point with Bader charges (4 atoms, 360 k-points): 4 s on 4 vCPUs (AMD EPYC)."]}}